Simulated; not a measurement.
{"formula": "ScCrRh4Al2", "space_group": "P4/mmm", "property": "phonon-limited electrical resistivity", "method": {"name": "Harmonic phonons and their coupling to each spin's electrons by linear response in PBEsol, without spin–orbit coupling, and then the Boltzmann equation with the spins held in the ground state's order, whose result our own script scales to the converged plasma energies", "program": "dft", "known_error": "It leaves out magnons and disorder of the spins, and in our tests it gave 0.24 to 0.79 times the measured resistivities of seven magnets that are ordered at 300 K, and Fe's current a polarisation of 21%, against 77% measured in a film (arXiv:2412.20531)."}, "notes": ["The mesh of phonons stands for a supercell 12 Å wide.", "The resistivity that is given without an axis is the inverse of the conductivity's mean over directions, any mean free path is a mean too, and each plasma energy a root mean square.", "Magnons and disorder of the spins are left out. They add to the resistivity and mix the two spins' currents, the more so the nearer the ordering temperature is, which isn't calculated here.", "A magnet's phonons are interpolated plainly, with no correction from the mesh for the Fermi surface, which can put λ a fifth or more off.", "These numbers are for spins that are held in order, which can itself make directions differ. If the real crystal orders only below 300 K, or not at all, then at 300 K its current isn't polarised, and any disordered moments may scatter more than the phonons do.", "It's in PBEsol since we don't run r²SCAN's linear response on magnets.", "The remaining notes are on the crystal's structure and ground state.", "r²SCAN can give a metal moments that are too large, or that the real one lacks, and can choose the wrong order."], "caution": "Some of these results are doubtful; see the notes after them.", "values": {"resistivity_300K_microohm_cm": 85, "resistivity_by_axis_300K_microohm_cm": {"a": 64, "b": 82, "c": 130}, "current_weighted_mean_free_path_300K_nm": 6.1, "size_of_the_currents_spin_polarisation_percent": 0, "carriers_by_spin": {"each": {"plasma_energy_eV": 1.2, "states_at_fermi_level_per_eV_per_atom": 0.28, "electron_phonon_coupling_lambda": 0.27, "transport_electron_phonon_coupling": 0.26}}}, "structure": {"cell": {"a": 4.315, "c": 6.08}, "sites": [["Sc", "1a", 0, 0, 0], ["Cr", "1d", 0.5, 0.5, 0.5], ["Rh", "4i", 0, 0.5, 0.2588], ["Al", "1b", 0, 0, 0.5], ["Al", "1c", 0.5, 0.5, 0]], "relaxed_in": "r²SCAN", "starting_structure": "a calculated one from the Open Quantum Materials Database"}, "ground_state": {"method": "r²SCAN", "program": "dft", "energy_above_hull_meV_per_atom": 0, "magnetic_order": "antiferromagnetic"}, "notes_on_the_results": {"notes": ["The values aren't for the structure given, but for the one to which it relaxes again in PBEsol, where its volume is 1.7% smaller. The moments within its atoms' spheres are 13% below the ground state's.", "The two spins conduct alike along every direction, so the current isn't polarised.", "Any mean free path isn't scaled to the converged plasma energies, and its convergence wasn't checked. With an eighth of the points on the mesh for the Fermi surface, the resistivity differs by up to 6%. For any spin that carries much of the current, the full mesh's density of states is within 3% of the converged one. The phonons' own mesh wasn't refined. The phonons were calculated directly at none of the wavevectors that would double the magnetic cell, so an instability there could be missed."]}, "run_times": {"this_property": ["PBEsol single point (16 atoms, 54 k-points, spin-polarised): 9 s on 4 vCPUs (AMD EPYC).", "PBEsol single point (16 atoms, 384 k-points, spin-polarised): 34 s on 16 vCPUs (Intel Xeon).", "PBEsol relaxation (16 atoms, 180 k-points, spin-polarised, 5 steps): 21 s on 16 vCPUs (Intel Xeon).", "PBEsol DFPT electron–phonon coupling with its ground state and Boltzmann resistivity (16 atoms, 243 k-points, 9-point q-mesh, 4,608-point fine k- and q-mesh, spin-polarised): 1.8 h on 60 vCPUs (AMD EPYC).", "Together these used 108 vCPU-hours."]}}